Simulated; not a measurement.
{"formula": "Fe2AlGe", "space_group": "Fm-3m", "property": "plasma frequency and Fermi velocity", "method": {"name": "r²SCAN", "program": "The DFT code and BoltzTraP2 26.3.1", "known_error": "In our tests on 28 metals, its plasma frequencies missed the measured ones by 13% in the median and were mostly too high, most of all in the magnets Fe and FeSn, at 1.7 and 2.6 times the measured."}, "notes": ["BoltzTraP2 interpolated the bands from 145 irreducible k-points. The sums over the Fermi surface are at 300 K, without spin–orbit coupling. The plasma frequency is Drude's, unscreened. All electrons are taken to have one mean free path λ, which isn't calculated. Correlations that make electrons heavier are left out.", "These are the figures of the magnetic order that is given, and can change much with that order.", "The remaining notes are on the crystal's structure and ground state.", "r²SCAN puts the magnetic metals Cr, Fe and Co too low in energy beside many of their compounds, so one that has been made can seem unstable, most of all where that element is among its competing phases.", "r²SCAN can give a metal moments that are too large, or that the real one lacks, and can choose the wrong order."], "structure": {"cell": {"a": 5.722}, "sites": [["Fe", "8c", 0.25, 0.25, 0.25], ["Al", "4a", 0, 0, 0], ["Ge", "4b", 0.5, 0.5, 0.5]], "relaxed_in": "r²SCAN", "starting_structure": "a calculated one from the Materials Project"}, "values": {"plasma_frequency_eV": 4.32, "rms_fermi_velocity_1e5_m_per_s": 3.98, "resistivity_times_mean_free_path_1e-16_ohm_m2": 11.2}, "ground_state": {"method": "r²SCAN", "program": "dft", "energy_above_hull_meV_per_atom": 198, "magnetic_order": "antiferromagnetic"}, "notes_on_the_results": {"notes": ["On their own k-mesh, these sums have 0.53 states per eV and atom at the Fermi level."]}, "run_times": {"this_property": ["r²SCAN single point with band energies, 3 runs (4 atoms, 17×17×17 k-mesh, spin-polarised): from 21 s (bands at 72 k-points) to 32 s (bands at 320 k-points) on 4 vCPUs (AMD EPYC), summing to 80 s.", "BoltzTraP2, band interpolation and Boltzmann transport, 2 runs (4 atoms, 12 bands): 14 s (72 irreducible k-points) and 16 s (145 irreducible k-points) on 4 vCPUs (AMD EPYC).", "Together these used 7.3 vCPU-minutes."]}}